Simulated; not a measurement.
{"formula": "Hg3CdS4", "space_group": "Pmn2_1", "property": "point defect", "of": {"defect": "S vacancy", "site": ["S", "2a", 0, 0.8332, 0.1262]}, "method": {"name": "DD-RSH-CAM supercell at one k-point, with the atoms held where r²SCAN+rVV10 left them after a search in PBEsol, and corrected for its size", "program": "VASP 6.6.1, with our DFT code for the band gap and the permittivities, and pydefect 0.10.1 for the correction", "known_error": "Seven anion vacancies' levels were 0.2 eV from measured ones on average."}, "caution": "Some of these results are doubtful; see the notes after them.", "values": {"host_band_gap_eV": 1.12, "stable_charges": [2, 0], "further_charges_may_be_stable": true, "transition_levels": [{"charges": "+2/0", "above_valence_band_eV": 1.01, "below_conduction_band_eV": 0.11}]}, "structure": {"cell": {"a": 8.323, "b": 7.209, "c": 6.791}, "sites": [["Hg", "2a", 0, 0.1672, 0], ["Hg", "4b", 0.2497, 0.3333, 0.4999], ["Cd", "2a", 0, 0.8327, 0.4997], ["S", "2a", 0, 0.1641, 0.6231], ["S", "2a", 0, 0.8332, 0.1262], ["S", "4b", 0.2486, 0.6673, 0.6229]], "relaxed_in": "r²SCAN+rVV10", "starting_structure": "a calculated one from the Alexandria database"}, "ground_state": {"method": "r²SCAN+rVV10", "program": "our DFT code", "energy_above_hull_meV_per_atom": 36, "magnetic_order": "none"}, "notes_on_the_results": {"notes": ["Those differ slightly, which adds to the error of any difference between the runs, and can by itself fail a check.", "Charges from +2 to 0 were calculated, in a supercell of 48 atoms whose images lie 9.9 Å apart. There, at one mean-value k-point, away from Γ, VASP relaxed nine defect structures with PBEsol, and then, with r²SCAN+rVV10, the best at each charge that the defect held. A relaxation stops, often at its first step in the second functional, once it is predicted to gain under 4 meV more in the first or 8 meV in the second, and that gain is counted. One that runs out of steps may have up to 50 meV left. The size correction (after Kumagai and Oba) uses a static permittivity of 15.6 to 16.8 by axis, from our DFT code's perturbation theory with r²SCAN. That functional gives this crystal a direct gap of only 0.31 eV, so the permittivity is a rough one, from a coarse k-mesh that avoids the points of high symmetry. Of three sites it is on the one that is lowest at a charge of +2, by 0.01 and 0.03 eV in PBEsol. Its other charges were started only there, and on another site its levels may differ.", "VASP then ran DD-RSH-CAM on two of the defect's structures and on the perfect cell, with the atoms held. Those are the states that were stable in r²SCAN or might become so, and the hybrid hasn't tested any other charge. The valence-band top is the perfect cell's highest level, moved by r²SCAN's step from its k-point to the true top, and the gap of 1.1 eV is DD-RSH-CAM's by our DFT code. These values leave out spin–orbit coupling, which narrows the ground state's gap by 0.04 eV. DD-RSH-CAM's share of exact exchange falls from 100% at short range to 12% at long range, which is the inverse of the crystal's electronic permittivity, and is half way between at 0.4 Å.", "As the Fermi level rises through the gap, the defect's charge goes from +2 to 0. (+2/0) lies 1.01 eV above the valence-band top and 0.11 eV below the conduction-band bottom. It takes more than one electron at once, but there the charge +1 lies 0.09 eV higher by a hydrogen-like estimate, so near that a negative U isn't shown. No negative state was found to be stable in the gap.", "Counting from the valence-band top, the study from r²SCAN+rVV10's energies, in HSE06's gap of 0.9 eV, has (+2/0) at 0.60 eV. That puts (+2/0) 0.28 eV below HSE06's conduction-band bottom.", "At a charge of +2, its nearest Cd (at first 2.54 Å away) moves about 0.65 Å outwards, and its 3 nearest Hg (at first 2.55 Å away) move about 0.6 Å outwards. At a charge of 0, its nearest Cd (at first 2.54 Å away) moves about 0.7 Å outwards, and its 3 nearest Hg (at first 2.55 Å away) move about 0.7 Å inwards.", "No run was made at a negative charge, since the search stops where PBEsol shows no level of the defect's own for more electrons, so such a state isn't ruled out.", "Another form of this crystal is 1 meV per atom lower, so this one may be unstable to a distortion that this supercell can't hold.", "The remaining notes are on the crystal's structure and ground state.", "In r²SCAN+rVV10, a gap as narrow as this crystal's is often half the real one, or less."]}, "run_times": {"this_property": ["Our DFT code, r²SCAN DFPT permittivity and Born charges with their ground state (16 atoms, 96 k-points, further k-points of its own for the field's response): 3.8 min on 16 vCPUs (AMD EPYC).", "Our DFT code, RPA@r²SCAN dielectric matrix at one q-point with its ground state (16 atoms, 2 k-points, 1,700 empty bands, 150 eV screening cutoff): 59 s on 16 vCPUs (AMD EPYC).", "Our DFT code, DD-RSH-CAM single point (16 atoms, 54 k-points): 3.3 min on 32 vCPUs (AMD EPYC).", "Our DFT code, r²SCAN single point, 2 runs (16 atoms): 17 s (24 k-points) and 50 s (96 k-points) on 4 vCPUs (AMD EPYC).", "Our DFT code, r²SCAN single point with band energies (16 atoms, 72 k-points, bands at 93 k-points): 28 s on 16 vCPUs (AMD EPYC).", "Our DFT code, r²SCAN single point with band energies (16 atoms, 72 k-points, bands at 4 k-points): 35 s on 4 vCPUs (AMD EPYC).", "Our DFT code, HSE06 single point (16 atoms, 54 k-points): 2.0 min on 32 vCPUs (AMD EPYC).", "Our DFT code, r²SCAN single point with band energies (16 atoms, 54 k-points, bands at 4 k-points): 30 s on 4 vCPUs (AMD EPYC).", "Our DFT code, r²SCAN DFPT permittivity and Born charges with their ground state (16 atoms, 24 k-points): 4.3 min on 16 vCPUs (AMD EPYC).", "Our DFT code, r²SCAN DFPT Γ-point phonons with their ground state (16 atoms, 24 k-points): 37 min on 16 vCPUs (AMD EPYC).", "pydefect, finite-size charge corrections, 8 runs: 2 to 3 s each on 4 vCPUs (AMD EPYC), summing to 18 s.", "Its runs, timed or not, include those on the perfect crystal, and the semilocal search for the defect's structures."]}}